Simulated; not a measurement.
{"formula": "Li2Te", "space_group": "Fm-3m", "property": "relaxed structure and ground state", "method": {"name": "PBE0", "program": "dft", "in_general": "The crystal is relaxed with density functional theory in a plane-wave PAW code, using PBE0, a hybrid functional with a quarter of exact exchange, with spin. DFT starts from a learned potential's guess (PET-MAD or PET-OMat) where that lies near the starting structure, and from the starting structure too where the guess goes far. A few collinear magnetic orders are tried wherever a moment survives, and the relaxation keeps the starting symmetry unless such an order lowers it. All this is at 0 K, for perfectly ordered crystals, without zero-point energy, spin–orbit coupling, a Hubbard U or long-range dispersion forces. Here r²SCAN relaxes each crystal first and searches its magnetic orders. PBE0 then relaxes it again on a coarser k-mesh, and its energy is corrected to the usual mesh by the change that r²SCAN shows between the two. In HSE06, where we tested it, that leaves an error of about 2 meV per atom in an insulator, and up to 20 in a metal. Where both functionals give a crystal no moments and a gap of over 0.15 eV, and r²SCAN shows that the coarser mesh displaces its structure, that is corrected in the same way.", "caveats": ["Spin–orbit coupling, which is left out, may narrow this gap. In our tests on 257 tellurides, pooled over methods from PBE and r²SCAN to hybrids and G₀W₀, it took 0.2 eV off the gap in the median, and up to 0.6."]}, "structure": {"cell": {"a": 6.487}, "sites": [["Li", "8c", 0.25, 0.25, 0.25], ["Te", "4a", 0, 0, 0]], "relaxed_in": "PBE0", "starting_structure": "a measured one from the Crystallography Open Database", "before_relaxation": {"space_group": "Fm-3m", "cell": {"a": 6.504}, "sites": [["Li", "8c", 0.25, 0.25, 0.25], ["Te", "4a", 0, 0, 0]]}}, "values": {"volume_Å3_per_atom": 22.75, "density_g_per_cm3": 3.44, "formation_energy_eV_per_atom": -1.187, "band_gap_eV": 3.83, "least_direct_gap_eV": 4.68, "magnetic_order": "none"}, "measured": ["Measured at an unlisted temperature: a = 6.504 Å (Zintl et al., Zeitschrift für Elektrochemie und angewandte physikalische Chemie 40, 588, 1934; COD 1010875). Cells that old were often given in kX units, and so may be 0.2% too short. The relaxed volume is 0.8% smaller."], "notes_on_the_results": {"notes": ["Relaxed Li₂Te: space group Fm-3m, 3 atoms in the primitive cell, 22.75 Å³ per atom, 3.44 g/cm³", "Neighbours: Li has 4 Te at 2.81 Å [LiTe₄ tetrahedron]. Te has 8 Li at 2.81 Å [TeLi₈ cube]. The shortest Li–Li distance is 3.24 Å.", "Formation energy: −1.187 eV per atom, from bcc Li (space group Im-3m) and trigonal Te (space group P3_121).", "Magnetism: no moments.", "r²SCAN had relaxed the crystal to 23.01 Å³ per atom.", "Band gap (PBE0): 3.83 eV, indirect, from Γ to X. The least direct gap is 4.68 eV, at Γ. Spin–orbit coupling, which is left out, may narrow this gap. In our tests on 257 tellurides, pooled over methods from PBE and r²SCAN to hybrids and G₀W₀, it took 0.2 eV off the gap in the median, and up to 0.6. On this structure r²SCAN's gap is 2.93 eV, and its least direct gap is 3.88 eV."]}, "run_times": {"this_calculation": ["r²SCAN single point, 4 runs (3 atoms): from 2 s (8×8×8 k-mesh) to 5 s (4×4×4 k-mesh) on 4 vCPUs, summing to 15 s.", "r²SCAN relaxation (3 atoms, 5×5×5 k-mesh, 4 steps): 5 s on 4 vCPUs (Intel Xeon Platinum 8488C).", "PBE0 relaxation (3 atoms, 4×4×4 k-mesh, 4 steps): 14 s on 16 vCPUs (Intel Xeon).", "r²SCAN single point with band energies, 3 runs (3 atoms, 5×5×5 k-mesh): from 4 s (bands at 47 k-points) to 4 s (bands at 6 k-points) on 4 vCPUs (AMD EPYC), summing to 12 s.", "PBE0 single point with band energies (3 atoms, 5×5×5 k-mesh, bands at 1 k-point): 5 s on 16 vCPUs (AMD EPYC).", "Together these used 7.2 vCPU-minutes."]}}